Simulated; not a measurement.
{"series": "addition to dangling bonds, as the face changes (reaction: C₂H₄(g) → C₂H₄*; crystal: 4H-SiC; cover of the other sites: H)", "what_changes": "the face", "about": "These values are gathered from the members' own records, and the series may have further members that aren't given here. A pair of members is compared in the methods that have both. The methods disagree on it if two put it in opposite orders, each by more than any stated margin, and it's otherwise too close to tell if one is within that margin. Signs are counted likewise. A percentage is null where the mean size is within the margin. Agreement between methods doesn't show that they're right.", "quantities": [{"quantity": "the barrier from the lowest earlier minimum on the surface to the saddle, in eV", "methods_and_checks": ["Plane-wave PAW DFT on slabs in the DFT code, with no zero-point terms. A learned potential proposed the structures, r²SCAN+rVV10 converged them, and any other method is a single point on those. This sort of step missed our check against measurements. Against the measured activation energy of acetylene's sticking on Si(001), with zero-point terms added and the lowest of our mechanisms, r²SCAN+rVV10 was 0.50 eV too low (311% of its size). On the same structures the error was 0.48 eV (302%) in HSE06-D3(BJ), 0.41 eV (255%) in rev-vdW-DF2, 0.01 eV (6%) in RPBE. An apparent activation energy of sticking is only a rough measure of the saddle's energy from the gas. RPBE has no dispersion term, so can put a state that dispersion binds, as it does a large adsorbed molecule, far too high. The methods' agreement is therefore also counted without it."], "members": [{"member": "(000-1) with bilayer steps, at two neighbouring atoms of a step's edge (bare Si and bare Si)", "note": "No path was found."}, {"member": "(000-1), at two neighbouring top atoms (bare C and bare C)", "note": "Its own record lists a doubt.", "r²SCAN+rVV10": -0.01, "HSE06-D3(BJ)": 0.02, "rev-vdW-DF2": -0.09, "RPBE": 0.16, "ωB97M-V": 0.07}, {"member": "(0001) with bilayer steps, at two neighbouring atoms of a step's edge (bare C and bare C)", "note": "Its own record lists a doubt.", "r²SCAN+rVV10": 0.3, "HSE06-D3(BJ)": 0.31, "rev-vdW-DF2": 0.29, "RPBE": 0.56, "ωB97M-V": 0.45}, {"member": "(0001), at two neighbouring top atoms (bare Si and bare Si)", "note": "A path with no barrier was found."}], "agreement": {"margin": 0.03, "all methods but RPBE": {"on_each_member's_sign": {"agree": 1, "disagree": 1}, "on_each_pair's_order": {"agree": 1, "disagree": 0}}, "all methods": {"on_each_member's_sign": {"agree": 1, "disagree": 1}, "on_each_pair's_order": {"agree": 1, "disagree": 0}}, "HSE06-D3(BJ) against r²SCAN+rVV10": {"on_each_member's_sign": {"agree": 1, "disagree": 0, "too_close_to_tell": 1}, "on_each_pair's_order": {"agree": 1, "disagree": 0}, "mean_difference": 0.02, "mean_absolute_difference_as_percent_of_the_mean_size": 12.9, "mean_absolute_difference_in_changes_between_members_as_percent_of_their_mean_size": 6.5}, "rev-vdW-DF2 against r²SCAN+rVV10": {"on_each_member's_sign": {"agree": 1, "disagree": 0, "too_close_to_tell": 1}, "on_each_pair's_order": {"agree": 1, "disagree": 0}, "mean_difference": -0.045, "mean_absolute_difference_as_percent_of_the_mean_size": 29.0, "mean_absolute_difference_in_changes_between_members_as_percent_of_their_mean_size": 22.6}, "ωB97M-V against r²SCAN+rVV10": {"on_each_member's_sign": {"agree": 1, "disagree": 0, "too_close_to_tell": 1}, "on_each_pair's_order": {"agree": 1, "disagree": 0}, "mean_difference": 0.115, "mean_absolute_difference_as_percent_of_the_mean_size": 74.2, "mean_absolute_difference_in_changes_between_members_as_percent_of_their_mean_size": 22.6}, "RPBE against r²SCAN+rVV10": {"on_each_member's_sign": {"agree": 1, "disagree": 0, "too_close_to_tell": 1}, "on_each_pair's_order": {"agree": 1, "disagree": 0}, "mean_difference": 0.215, "mean_absolute_difference_as_percent_of_the_mean_size": 138.7, "mean_absolute_difference_in_changes_between_members_as_percent_of_their_mean_size": 29.0}}}, {"quantity": "the largest rise on the whole way from the reactants to the products, any desorption included, in eV", "methods_and_checks": ["Plane-wave PAW DFT on slabs in the DFT code, with no zero-point terms. A learned potential proposed the structures, r²SCAN+rVV10 converged them, and any other method is a single point on those. This sort of step missed our check against measurements. Against the measured activation energy of acetylene's sticking on Si(001), with zero-point terms added and the lowest of our mechanisms, r²SCAN+rVV10 was 0.50 eV too low (311% of its size). On the same structures the error was 0.48 eV (302%) in HSE06-D3(BJ), 0.41 eV (255%) in rev-vdW-DF2, 0.01 eV (6%) in RPBE. An apparent activation energy of sticking is only a rough measure of the saddle's energy from the gas. RPBE has no dispersion term, so can put a state that dispersion binds, as it does a large adsorbed molecule, far too high. The methods' agreement is therefore also counted without it."], "members": [{"member": "(000-1) with bilayer steps, at two neighbouring atoms of a step's edge (bare Si and bare Si)", "note": "No path was found."}, {"member": "(000-1), at two neighbouring top atoms (bare C and bare C)", "note": "Its own record lists a doubt.", "r²SCAN+rVV10": -0.01, "HSE06-D3(BJ)": 0.02, "rev-vdW-DF2": 0.0, "RPBE": 0.33, "ωB97M-V": 0.07}, {"member": "(0001) with bilayer steps, at two neighbouring atoms of a step's edge (bare C and bare C)", "note": "Its own record lists a doubt.", "r²SCAN+rVV10": 0.3, "HSE06-D3(BJ)": 0.31, "rev-vdW-DF2": 0.29, "RPBE": 0.71, "ωB97M-V": 0.45}, {"member": "(0001), at two neighbouring top atoms (bare Si and bare Si)", "note": "No saddle was found. Its own record lists a doubt.", "r²SCAN+rVV10": 0.0}], "agreement": {"margin": 0.03, "all methods but RPBE": {"on_each_member's_sign": {"agree": 1, "disagree": 0, "too_close_to_tell": 1}, "on_each_pair's_order": {"agree": 1, "disagree": 0}}, "all methods": {"on_each_member's_sign": {"agree": 1, "disagree": 0, "too_close_to_tell": 1}, "on_each_pair's_order": {"agree": 1, "disagree": 0}}, "HSE06-D3(BJ) against r²SCAN+rVV10": {"on_each_member's_sign": {"agree": 1, "disagree": 0, "too_close_to_tell": 1}, "on_each_pair's_order": {"agree": 1, "disagree": 0}, "mean_difference": 0.02, "mean_absolute_difference_as_percent_of_the_mean_size": 12.9, "mean_absolute_difference_in_changes_between_members_as_percent_of_their_mean_size": 6.5}, "rev-vdW-DF2 against r²SCAN+rVV10": {"on_each_member's_sign": {"agree": 1, "disagree": 0, "too_close_to_tell": 1}, "on_each_pair's_order": {"agree": 1, "disagree": 0}, "mean_difference": 0.0, "mean_absolute_difference_as_percent_of_the_mean_size": 6.5, "mean_absolute_difference_in_changes_between_members_as_percent_of_their_mean_size": 6.5}, "ωB97M-V against r²SCAN+rVV10": {"on_each_member's_sign": {"agree": 1, "disagree": 0, "too_close_to_tell": 1}, "on_each_pair's_order": {"agree": 1, "disagree": 0}, "mean_difference": 0.115, "mean_absolute_difference_as_percent_of_the_mean_size": 74.2, "mean_absolute_difference_in_changes_between_members_as_percent_of_their_mean_size": 22.6}, "RPBE against r²SCAN+rVV10": {"on_each_member's_sign": {"agree": 1, "disagree": 0, "too_close_to_tell": 1}, "on_each_pair's_order": {"agree": 1, "disagree": 0}, "mean_difference": 0.375, "mean_absolute_difference_as_percent_of_the_mean_size": 241.9, "mean_absolute_difference_in_changes_between_members_as_percent_of_their_mean_size": 22.6}}}, {"quantity": "the saddle's energy from the gas, in eV", "methods_and_checks": ["Plane-wave PAW DFT on slabs in the DFT code, with no zero-point terms. A learned potential proposed the structures, r²SCAN+rVV10 converged them, and any other method is a single point on those. This sort of step missed our check against measurements. Against the measured activation energy of acetylene's sticking on Si(001), with zero-point terms added and the lowest of our mechanisms, r²SCAN+rVV10 was 0.50 eV too low (311% of its size). On the same structures the error was 0.48 eV (302%) in HSE06-D3(BJ), 0.41 eV (255%) in rev-vdW-DF2, 0.01 eV (6%) in RPBE. An apparent activation energy of sticking is only a rough measure of the saddle's energy from the gas. RPBE has no dispersion term, so can put a state that dispersion binds, as it does a large adsorbed molecule, far too high. The methods' agreement is therefore also counted without it."], "members": [{"member": "(000-1) with bilayer steps, at two neighbouring atoms of a step's edge (bare Si and bare Si)", "note": "No path was found."}, {"member": "(000-1), at two neighbouring top atoms (bare C and bare C)", "note": "Its own record lists a doubt.", "r²SCAN+rVV10": -0.23, "HSE06-D3(BJ)": -0.26, "rev-vdW-DF2": -0.32, "RPBE": 0.33, "ωB97M-V": -0.18}, {"member": "(0001) with bilayer steps, at two neighbouring atoms of a step's edge (bare C and bare C)", "note": "Its own record lists a doubt.", "r²SCAN+rVV10": 0.06, "HSE06-D3(BJ)": 0.0, "rev-vdW-DF2": 0.05, "RPBE": 0.71, "ωB97M-V": 0.16}, {"member": "(0001), at two neighbouring top atoms (bare Si and bare Si)", "note": "A path with no barrier was found."}], "agreement": {"margin": 0.03, "all methods but RPBE": {"on_each_member's_sign": {"agree": 1, "disagree": 0, "too_close_to_tell": 1}, "on_each_pair's_order": {"agree": 1, "disagree": 0}}, "all methods": {"on_each_member's_sign": {"agree": 0, "disagree": 1, "too_close_to_tell": 1}, "on_each_pair's_order": {"agree": 1, "disagree": 0}}, "HSE06-D3(BJ) against r²SCAN+rVV10": {"on_each_member's_sign": {"agree": 1, "disagree": 0, "too_close_to_tell": 1}, "on_each_pair's_order": {"agree": 1, "disagree": 0}, "mean_difference": -0.045, "mean_absolute_difference_as_percent_of_the_mean_size": 31.0, "mean_absolute_difference_in_changes_between_members_as_percent_of_their_mean_size": 10.3}, "rev-vdW-DF2 against r²SCAN+rVV10": {"on_each_member's_sign": {"agree": 2, "disagree": 0}, "on_each_pair's_order": {"agree": 1, "disagree": 0}, "mean_difference": -0.05, "mean_absolute_difference_as_percent_of_the_mean_size": 34.5, "mean_absolute_difference_in_changes_between_members_as_percent_of_their_mean_size": 27.6}, "ωB97M-V against r²SCAN+rVV10": {"on_each_member's_sign": {"agree": 2, "disagree": 0}, "on_each_pair's_order": {"agree": 1, "disagree": 0}, "mean_difference": 0.075, "mean_absolute_difference_as_percent_of_the_mean_size": 51.7, "mean_absolute_difference_in_changes_between_members_as_percent_of_their_mean_size": 17.2}, "RPBE against r²SCAN+rVV10": {"on_each_member's_sign": {"agree": 1, "disagree": 1}, "on_each_pair's_order": {"agree": 1, "disagree": 0}, "mean_difference": 0.605, "mean_absolute_difference_as_percent_of_the_mean_size": 417.2, "mean_absolute_difference_in_changes_between_members_as_percent_of_their_mean_size": 31.0}}}, {"quantity": "the reaction energy, in eV", "methods_and_checks": ["Plane-wave PAW DFT on slabs in the DFT code, with no zero-point terms. A learned potential proposed the structures, r²SCAN+rVV10 converged them, and any other method is a single point on those. This sort of step missed our check against measurements. Against the measured activation energy of acetylene's sticking on Si(001), with zero-point terms added and the lowest of our mechanisms, r²SCAN+rVV10 was 0.50 eV too low (311% of its size). On the same structures the error was 0.48 eV (302%) in HSE06-D3(BJ), 0.41 eV (255%) in rev-vdW-DF2, 0.01 eV (6%) in RPBE. An apparent activation energy of sticking is only a rough measure of the saddle's energy from the gas. RPBE has no dispersion term, so can put a state that dispersion binds, as it does a large adsorbed molecule, far too high. The methods' agreement is therefore also counted without it."], "members": [{"member": "(000-1) with bilayer steps, at two neighbouring atoms of a step's edge (bare Si and bare Si)", "note": "Its own record lists a doubt. The program warned of one of its states in RPBE.", "r²SCAN+rVV10": -3.51, "HSE06-D3(BJ)": -3.77, "rev-vdW-DF2": -3.43, "RPBE": -2.64, "ωB97M-V": -3.98}, {"member": "(000-1), at two neighbouring top atoms (bare C and bare C)", "note": "Its own record lists a doubt.", "r²SCAN+rVV10": -3.54, "HSE06-D3(BJ)": -3.9, "rev-vdW-DF2": -3.73, "RPBE": -2.86, "ωB97M-V": -4.05}, {"member": "(0001) with bilayer steps, at two neighbouring atoms of a step's edge (bare C and bare C)", "note": "Its own record lists a doubt.", "r²SCAN+rVV10": -3.06, "HSE06-D3(BJ)": -3.48, "rev-vdW-DF2": -3.24, "RPBE": -2.29, "ωB97M-V": -3.55}, {"member": "(0001), at two neighbouring top atoms (bare Si and bare Si)", "note": "Its own record lists a doubt.", "r²SCAN+rVV10": -3.88, "HSE06-D3(BJ)": -4.16, "rev-vdW-DF2": -3.8, "RPBE": -3.01, "ωB97M-V": -4.35}], "agreement": {"margin": 0.03, "all methods but RPBE": {"on_each_member's_sign": {"agree": 4, "disagree": 0}, "on_each_pair's_order": {"agree": 5, "disagree": 0, "too_close_to_tell": 1}}, "all methods": {"on_each_member's_sign": {"agree": 4, "disagree": 0}, "on_each_pair's_order": {"agree": 5, "disagree": 0, "too_close_to_tell": 1}}, "HSE06-D3(BJ) against r²SCAN+rVV10": {"on_each_member's_sign": {"agree": 4, "disagree": 0}, "on_each_pair's_order": {"agree": 5, "disagree": 0, "too_close_to_tell": 1}, "mean_difference": -0.33, "mean_absolute_difference_as_percent_of_the_mean_size": 9.4, "mean_absolute_difference_in_changes_between_members_as_percent_of_their_mean_size": 22.5}, "rev-vdW-DF2 against r²SCAN+rVV10": {"on_each_member's_sign": {"agree": 4, "disagree": 0}, "on_each_pair's_order": {"agree": 5, "disagree": 0, "too_close_to_tell": 1}, "mean_difference": -0.0525, "mean_absolute_difference_as_percent_of_the_mean_size": 3.8, "mean_absolute_difference_in_changes_between_members_as_percent_of_their_mean_size": 43.0}, "ωB97M-V against r²SCAN+rVV10": {"on_each_member's_sign": {"agree": 4, "disagree": 0}, "on_each_pair's_order": {"agree": 5, "disagree": 0, "too_close_to_tell": 1}, "mean_difference": -0.485, "mean_absolute_difference_as_percent_of_the_mean_size": 13.9, "mean_absolute_difference_in_changes_between_members_as_percent_of_their_mean_size": 5.6}, "RPBE against r²SCAN+rVV10": {"on_each_member's_sign": {"agree": 4, "disagree": 0}, "on_each_pair's_order": {"agree": 5, "disagree": 0, "too_close_to_tell": 1}, "mean_difference": 0.797, "mean_absolute_difference_as_percent_of_the_mean_size": 22.8, "mean_absolute_difference_in_changes_between_members_as_percent_of_their_mean_size": 26.9}}}, {"quantity": "the adsorption energy, in eV", "methods_and_checks": ["Plane-wave PAW DFT on slabs in the DFT code, with no zero-point terms. A learned potential proposed the structures, r²SCAN+rVV10 converged them, and any other method is a single point on those. This sort of step missed our check against measurements. Against the measured activation energy of acetylene's sticking on Si(001), with zero-point terms added and the lowest of our mechanisms, r²SCAN+rVV10 was 0.50 eV too low (311% of its size). On the same structures the error was 0.48 eV (302%) in HSE06-D3(BJ), 0.41 eV (255%) in rev-vdW-DF2, 0.01 eV (6%) in RPBE. An apparent activation energy of sticking is only a rough measure of the saddle's energy from the gas. RPBE has no dispersion term, so can put a state that dispersion binds, as it does a large adsorbed molecule, far too high. The methods' agreement is therefore also counted without it."], "members": [{"member": "(000-1), at two neighbouring top atoms (bare C and bare C)", "note": "Its own record lists a doubt.", "r²SCAN+rVV10": -0.22, "HSE06-D3(BJ)": -0.28, "rev-vdW-DF2": -0.22, "RPBE": 0.17, "ωB97M-V": -0.25}, {"member": "(0001) with bilayer steps, at two neighbouring atoms of a step's edge (bare C and bare C)", "note": "Its own record lists a doubt.", "r²SCAN+rVV10": -0.24, "HSE06-D3(BJ)": -0.31, "rev-vdW-DF2": -0.23, "RPBE": 0.14, "ωB97M-V": -0.3}], "agreement": {"margin": 0.03, "all methods but RPBE": {"on_each_member's_sign": {"agree": 2, "disagree": 0}, "on_each_pair's_order": {"agree": 0, "disagree": 0, "too_close_to_tell": 1}}, "all methods": {"on_each_member's_sign": {"agree": 0, "disagree": 2}, "on_each_pair's_order": {"agree": 0, "disagree": 0, "too_close_to_tell": 1}}, "HSE06-D3(BJ) against r²SCAN+rVV10": {"on_each_member's_sign": {"agree": 2, "disagree": 0}, "on_each_pair's_order": {"agree": 0, "disagree": 0, "too_close_to_tell": 1}, "mean_difference": -0.065, "mean_absolute_difference_as_percent_of_the_mean_size": 28.3, "mean_absolute_difference_in_changes_between_members_as_percent_of_their_mean_size": null}, "rev-vdW-DF2 against r²SCAN+rVV10": {"on_each_member's_sign": {"agree": 2, "disagree": 0}, "on_each_pair's_order": {"agree": 0, "disagree": 0, "too_close_to_tell": 1}, "mean_difference": 0.005, "mean_absolute_difference_as_percent_of_the_mean_size": 2.2, "mean_absolute_difference_in_changes_between_members_as_percent_of_their_mean_size": null}, "ωB97M-V against r²SCAN+rVV10": {"on_each_member's_sign": {"agree": 2, "disagree": 0}, "on_each_pair's_order": {"agree": 0, "disagree": 0, "too_close_to_tell": 1}, "mean_difference": -0.045, "mean_absolute_difference_as_percent_of_the_mean_size": 19.6, "mean_absolute_difference_in_changes_between_members_as_percent_of_their_mean_size": null}, "RPBE against r²SCAN+rVV10": {"on_each_member's_sign": {"agree": 0, "disagree": 2}, "on_each_pair's_order": {"agree": 0, "disagree": 0, "too_close_to_tell": 1}, "mean_difference": 0.385, "mean_absolute_difference_as_percent_of_the_mean_size": 167.4, "mean_absolute_difference_in_changes_between_members_as_percent_of_their_mean_size": null}}}]}